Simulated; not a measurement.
{"formula": "MnO2", "space_group": "P4_2/mnm", "property": "effective masses", "method": {"name": "r²SCAN+U without spin–orbit coupling or phonons, as the bare bands' conductivity masses, averaged over each edge's carriers at 300 K", "program": "The DFT code and BoltzTraP2 26.3.1", "known_error": "We have no test on magnets, whose masses depend strongly on the functional and the U."}, "notes": ["A carrier's mass is the harmonic mean over directions.", "The distance to the next band is the least at one k-point, among the states within 0.1 eV of the edge.", "The moments are held in their order, which a real crystal may have lost at 300 K. Another order, even of nearly the same energy, can halve or double a heavy mass.", "These masses can depend strongly on the U, and with the same U two codes differed by a quarter in one of our tests. Real carriers in such a crystal may hop as small polarons, which are left out.", "The remaining notes are on the crystal's structure and ground state.", "In our tests on oxides, the gap in r²SCAN with a U missed measured ones by 0.5 eV on average, and was about as often too wide as too narrow.", "r²SCAN+U can choose the wrong magnetic order, or give one to a crystal that really has none."], "caution": "Some of these results are doubtful; see the notes after them.", "structure": {"cell": {"a": 4.387, "c": 2.879}, "sites": [["Mn", "2a", 0, 0, 0], ["O", "4f", 0.3052, 0.3052, 0]], "relaxed_in": "r²SCAN+U (U = 1.7 eV on Mn)", "starting_structure": "a calculated one from the Materials Project"}, "values": {"electron_mass_mₑ": 0.4, "electron_masses_by_direction_mₑ": {"in the ab plane": 0.29, "along c": 1.7}, "electron_density_of_states_mass_mₑ": 0.58, "effective_density_of_conduction_states_at_300_K_per_cm3": 1.1e+19, "conduction_bottom_at": "Γ", "distance_to_the_next_conduction_band_of_its_spin_eV": 0.86, "hole_mass_mₑ": 2.1, "hole_masses_by_direction_mₑ": {"in the ab plane": 2.1, "along c": 2.1}, "hole_density_of_states_mass_mₑ": 2.5, "effective_density_of_valence_states_at_300_K_per_cm3": 1e+20, "valence_top_at": "Γ", "distance_to_the_next_valence_band_of_its_spin_eV": 0.45}, "ground_state": {"method": "r²SCAN+U", "program": "dft", "energy_above_hull_meV_per_atom": 0, "magnetic_order": "antiferromagnetic"}, "notes_on_the_results": {"notes": ["The gap of these bands, 0.72 eV, is well under HSE06's, 1.76, but HSE06 can overstate the gaps of such compounds, so either may be the nearer.", "The remaining notes are on the crystal's structure and ground state.", "The crystal's relaxation began in space group Pnnm with 6 atoms in the primitive cell, and ended within 0.03 Å of the higher symmetry of space group P4_2/mnm."]}, "run_times": {"this_property": ["r²SCAN+U single point with band energies, 5 runs (6 atoms, 896 k-points, spin-polarised): from 8 s (bands at 259 k-points) to 12 s (bands at 320 k-points) on 16 vCPUs (AMD EPYC), summing to 52 s.", "BoltzTraP2, band interpolation and Boltzmann transport (6 atoms, 4 bands, 766 irreducible k-points): 25 s on 4 vCPUs (AMD EPYC).", "Together these used 16 vCPU-minutes."]}}